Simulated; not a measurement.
{"formula": "KBaAsO4", "space_group": "Pnma", "property": "refractive index and optical absorption", "method": {"name": "r²SCAN by independent particles, moved to HSE06's gap, without excitons, local fields, phonons or spin–orbit coupling", "program": "dft", "known_error": "In our tests on 54 crystals with direct gaps over 1.2 eV, it missed the refractive index measured below the gap by 3% on average, while Abbe numbers were about a quarter too high, and absorption near the edge was often only half the measured."}, "notes": ["The onsets share the error of HSE06's gap. In our tests on 19 crystals other than halides to which it gave over 6 eV, HSE06 missed the measured gap, mostly an edge of absorption, by 0.65 eV on average, and was usually too narrow.", "The remaining notes are on the crystal's structure and ground state.", "The gap in r²SCAN is typically 20 to 30% too narrow, by our tests."], "values": {"refractive_index_at_long_wavelengths": 1.7, "electronic_permittivity": 2.89, "refractive_index_at_589_nm": 1.72, "refractive_index_at_589_nm_by_polarisation": {"along a": 1.73, "along b": 1.71, "along c": 1.72}, "birefringence_at_long_wavelengths": 0.015, "birefringence_at_589_nm": 0.015, "abbe_number": 55, "onset_of_direct_absorption_at_1_per_μm_eV": 6.42, "onset_above_band_gap_eV": 0.38, "onset_of_direct_absorption_at_10_per_μm_eV": 7.11, "direct_absorption_at_589_nm_per_μm": 0, "efficiency_of_an_ideal_solar_cell_0.5_μm_thick_by_direct_absorption_percent": 0.0}, "structure": {"cell": {"a": 7.787, "b": 5.875, "c": 10.334}, "sites": [["K", "4c", 0.1635, 0.25, 0.0796], ["Ba", "4c", 0.4947, 0.25, 0.8021], ["As", "4c", 0.229, 0.25, 0.4184], ["O", "4c", 0.0116, 0.25, 0.4224], ["O", "4c", 0.3087, 0.25, 0.5716], ["O", "8d", 0.2022, 0.5131, 0.8413]], "relaxed_in": "r²SCAN", "starting_structure": "a calculated one from the Materials Project"}, "ground_state": {"method": "r²SCAN", "program": "dft", "energy_above_hull_meV_per_atom": 0, "magnetic_order": "none"}, "notes_on_the_results": {"notes": ["Every transition is moved up by 1.08 eV, which makes the least direct gap 6.03 eV, as in HSE06. That is also its band gap.", "The transition across r²SCAN's least direct gap, at Γ, is forbidden or nearly so: its Kane energy 2|p|²/m is under 0.01 eV. The first transition at that point whose mean Kane energy is 1 eV or more lies 0.50 eV higher.", "Direct absorption that is under 1 per μm, but can still matter in a thick piece, begins at the least direct gap of 6.03 eV.", "Some polarisation reaches 1 per μm at 6.26 eV, and at 6.52 eV all of them do, a spread of 0.26 eV. By axis, it is first reached at 6.52 eV along a, 6.26 eV along b and 6.36 eV along c.", "Up to 13 eV, the mean ε₂, smoothed, has peaks of 5.6 at 8.6 eV and 3.0 at 11.3 eV."]}, "run_times": {"this_property": ["HSE06 single point with band energies (28 atoms, 18 k-points, bands at 7 k-points): 64 s on 16 vCPUs (AMD EPYC).", "r²SCAN single point with independent-particle optics, 2 runs (28 atoms, 36 k-points): 48 s (1 k-point for the optics, 78 empty bands) and 21 min (116 empty bands) on 4 vCPUs (AMD EPYC).", "Together these used 1.7 vCPU-hours."]}}